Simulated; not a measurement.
{"step": "CH2C(C)O* → CHC(C)O* + H*", "face": "Mo(111)", "about": "Part of a network of reactions for the thermal atomic layer deposition of Mo on itself. The slab was cut from the crystal at rev-vdW-DF2's lattice (a = 3.149 Å), and is 9.7 Å thick, with its lowest 50% of atoms held. In rev-vdW-DF2 its surface energy is 8% above that of the lowest face that was tried, (110). In rev-vdW-DF2's tests of this slab with Cl, CO and an adatom, a finer k-mesh than the energies' moved an energy of adsorption by up to 0.03 eV (1.5%), a wider cell (where the site was the same) by 0.010 eV (0.6%), and more held layers by 0.06 eV (3.7%), where the percentages are of those energies' mean size.", "method": "Plane-wave PAW DFT in our DFT code. rev-vdW-DF2 made the structures and vibrations, from starts that learned potentials proposed, and r²SCAN+rVV10, optB88-vdW and RPBE are single points on those structures. optB88-vdW is close kin to rev-vdW-DF2, so their agreement shows little, and RPBE has no dispersion, so it binds large fragments too weakly. A star marks what is adsorbed. Each fragment is alone in its cell on a clean face, where a film that grows is crowded and rough. Energies are electronic, with no zero-point energy unless they say so. The slab is Mo84, with its lowest 42 atoms held, in a cell of 1.20 nm² by 25 Å, with a dipole correction. Its k-mesh is 2×2 shifted for structures and 3×3 shifted for energies, which are extrapolated from a Gaussian smearing of 0.2 eV. Each energy had a search for lower electronic states. rev-vdW-DF2's also tested for a magnet, and the other methods have spin only where it found one. Wavenumbers are with the slab held still, so by the reduced mass the stretch of a bond to one of its atoms is too low, by up to about half where that atom is much the lighter. Reactants and products are each at their lowest found, and apart, from runs that aren't among those timed here. Atoms count as bonded within 1.22 times the sum of their covalent radii plus 0.1 Å, and hollows of different stacking aren't told apart.", "search": "The learned potential PET-MAD began 18 scans and 40 guesses with the bonds half made, and refined the lowest, which it also tried at 24 other places. Another learned potential climbed from 32 copies of the lowest tops. DFT tried 3 of the lowest paths, and a lower one may exist. Moves between sites and conformers are taken to be faster than the step. One calculator jumped between all these structures, which is the likely cause of any warning on its trajectory's energy.", "known_errors": ["Against 15 barriers of small molecules on Ru, Rh, Ir and NiAl, derived from measurements (three are those of functionals that match molecular beams, one of them RPBE), the mean absolute error was 0.41 eV (46% of the mean size) in rev-vdW-DF2, 0.50 (55%) in r²SCAN+rVV10, 0.35 (39%) in optB88-vdW and 0.16 (18%) in RPBE. On average rev-vdW-DF2 put the 7 from the gas 0.56 eV (77%) too low, the 5 splittings on the surface 0.29 eV (31%) too low and the 3 recombinations 0.28 eV (22%) too high. In rev-vdW-DF2, 29 differences between them of over 0.2 eV (0.87 on average) were 58% off, and 86% had the right sign. So rev-vdW-DF2 missed our pass mark (0.2 eV and 25%, with differences under 50% off and 85% right in sign). RPBE met it. Trends between faces are barely tested. No measured case had a halogen, a precursor or a large ligand, or was on Mo or a silicide.", "A random 162 steps were searched again on PET-MAD alone, about three times as hard and from another seed. In rev-vdW-DF2 its top was over 0.1 eV lower (about 14% of a typical barrier) in 24, and that much higher in 11. Only 10 of the lower ones were converged saddles that lead to the products, and those were at most 0.5 eV lower.", "As a test of the program alone, VASP made r²SCAN+rVV10 single points on the same structures for 1099 steps of smaller fragments without spin. Its barriers differed from our DFT code's by a mean 0.004 eV (0.6% of their mean size), and by at most 0.03."], "outcome": "The top is a saddle that was converged on DFT's forces, with a negative curvature along its mode. DFT relaxations from its two sides gave the structures before and after it. Those could stop at 0.05 eV/Å, so either may be a shelf and no true minimum.", "top_above_the_reactants_eV": {"rev-vdW-DF2": 0.91, "r²SCAN+rVV10": 0.91, "optB88-vdW": 1.07, "RPBE": 1.1, "range": "0.19 eV, 19% of their mean size (0.16 eV without RPBE)"}, "reaction_energy_eV": {"rev-vdW-DF2": -0.11, "r²SCAN+rVV10": -0.2, "optB88-vdW": 0.0, "RPBE": 0.03, "range": "0.23 eV, of values near zero (0.20 eV without RPBE)", "signs": "too near zero to tell"}, "rates": {"about": "By transition-state theory, at kT/h over the highest in free energy of the top and the two sides, with no tunnelling, diffusion or count of equivalent paths. Where two fragments meet, a constant is per site, and is to be multiplied by both coverages. The adsorbate's atoms vibrate harmonically on a rigid slab, with imaginary modes and those under 50 cm⁻¹ raised to that, which understates the entropy of what is loosely bound.", "°C": [200, 300, 400], "forward": {"rev-vdW-DF2_zero_point_change_to_the_top_eV": -0.18, "rev-vdW-DF2_prefactor_over_the_top_at_300_°C_per_s": "5.9e+12", "log10_rate_constant_per_s": {"rev-vdW-DF2": [4.9, 6.3, 7.3], "r²SCAN+rVV10": [4.9, 6.3, 7.3], "optB88-vdW": [3.2, 4.9, 6.1], "RPBE": [2.9, 4.7, 5.9], "range": [2.0, 1.6, 1.4], "range_without_RPBE": [1.7, 1.4, 1.2]}}, "backward": {"rev-vdW-DF2_zero_point_change_to_the_top_eV": -0.01, "rev-vdW-DF2_prefactor_over_the_top_at_300_°C_per_s": "6.1e+12", "log10_rate_constant_per_s": {"rev-vdW-DF2": [2.1, 4.0, 5.3], "r²SCAN+rVV10": [1.1, 3.1, 4.6], "optB88-vdW": [1.4, 3.4, 4.8], "RPBE": [1.6, 3.5, 4.9], "range": [1.0, 0.9, 0.7], "range_without_RPBE": [1.0, 0.9, 0.7]}}}, "in_rev-vdW-DF2": {"apart": {"CH2C(C)O*": "C to 4 Mo; C to 1 Mo (×2); O to 2 Mo", "CHC(C)O*": "C to 4 Mo; C to 2 Mo; C to 3 Mo; O to 2 Mo", "H*": "H to 2 Mo"}, "along_the_path": {"before": {"eV_against_the_top_on_the_structures_mesh": -0.62, "parting_C3–H4_Å": 1.1, "bonded": "C to 4 Mo; C to 2 Mo (×2); O to 2 Mo"}, "top": {"eV_against_the_top_on_the_structures_mesh": 0.0, "parting_C3–H4_Å": 1.59, "bonded": "C to 4 Mo; C to 2 Mo; C to 3 Mo; H to 2 Mo; O to 2 Mo"}, "after": {"eV_against_the_top_on_the_structures_mesh": -0.77, "parting_C3–H4_Å": 2.65, "bonded": "C to 4 Mo; C to 2 Mo; C to 3 Mo; H to 3 Mo; O to 2 Mo"}}, "at_the_top": {"bonds_to_the_slab_Å": {"C1–Mo(s)": [2.1, 2.18, 2.19, 2.32], "C2–Mo(s)": [2.3, 2.51], "C3–Mo(s)": [2.27, 2.42, 2.43], "H4–Mo(s)": [1.93, 1.94], "O6–Mo(s)": [2.17, 2.26]}, "own_bonds_Å": {"C1–C2": 1.42, "C2–C3": 1.48, "C3–H5": 1.1, "C2–O6": 1.4}, "bader_charge_e": -2.25, "bader_charges_e": {"C1": -0.92, "C2": 0.35, "C3": -0.49, "H4": -0.18, "H5": 0.05, "O6": -1.06}, "work_function_eV": {"clean": 4.27, "with_it": 4.21}, "d_band_centre_of_the_bonded_atoms_when_clean_eV": -0.17, "largest_move_of_a_slab_atom_Å": 0.19, "wavenumbers_cm-1": "954i 230 250 291 322 387 412 509 542 572 820 823 906 1034 1061 1249 1315 3002", "structure_Å": "C1 0.00 0.00 0.45; C2 -0.76 -1.08 0.98; C3 -0.01 -2.32 1.28; H4 -0.63 -3.73 0.91; H5 0.07 -2.63 2.33; O6 -2.11 -0.95 1.30; Mo(s) -0.53 -0.82 -1.51; Mo(s) 1.28 1.22 -0.68; Mo(s) -1.33 1.67 0.02; Mo(s) 1.87 -1.34 0.09; Mo(s) -2.07 -2.74 0.08; Mo(s) 0.41 -3.37 -0.69; Mo(s) -3.13 -0.31 -0.61"}}, "run_times": ["a search for a fragment's poses with the learned potential PET-MAD (90 atoms): 427 s on 16 vCPUs (AMD EPYC).", "a search for a step's saddles with the learned potential PET-MAD (90 atoms): 913 s on 16 vCPUs (Intel Xeon).", "rev-vdW-DF2 search for a saddle and its ends in our DFT code, with the learned potential PET-MAD choosing the steps (90 atoms): 896 s on 16 vCPUs (AMD EPYC).", "rev-vdW-DF2 relaxation of a slab in our DFT code (84 atoms): 71 s on 16 vCPUs (Intel Xeon).", "rev-vdW-DF2 single point on a slab in our DFT code, with a search for lower electronic states, 3 runs (84 to 90 atoms): 55 to 929 s each on 16 vCPUs (AMD EPYC, Intel Xeon).", "r²SCAN+rVV10 single point on a slab in our DFT code, with a search for lower electronic states, 2 runs (84 to 90 atoms): 183 to 357 s each on 16 vCPUs (AMD EPYC, Intel Xeon).", "optB88-vdW single point on a slab in our DFT code, with a search for lower electronic states, 2 runs (84 to 90 atoms): 81 to 103 s each on 16 vCPUs (AMD EPYC, Intel Xeon).", "RPBE single point on a slab in our DFT code, with a search for lower electronic states, 2 runs (84 to 90 atoms): 101 to 168 s each on 16 vCPUs (Intel Xeon).", "searches for saddles and their ends with a learned potential, and not DFT (90 atoms): 25 s on one shared H100.", "rev-vdW-DF2 force constants of an adsorbate by finite differences in our DFT code (90 atoms): 803 s on 16 vCPUs (AMD EPYC)."]}